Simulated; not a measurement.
{"material": "amorphous Si₅₉Zn₂₃Y₁₁Na₇ oxide", "nominal_atomic_percent": {"Na": 2.68, "O": 61.69, "Si": 22.61, "Y": 4.21, "Zn": 8.81}, "how_its_cells_were_made": "The learned potential PET-MAD-S 1.6 cooled 6 melts of about 100 atoms (starting temperature 3800 to 4400 K) at 85 to 97 K/ps, with its pressure corrected to DFT's, to 45% of their starting temperature, and then to 300 K in a few ps. VASP, in r²SCAN+rVV10 without spin, then relaxed each glass's atoms and volume at 0 K. Springs kept the hot anions from pairing. So fast a quench leaves more disorder than a real glass has, and the composition may really crystallise or unmix.", "cell": "Number 2 of 6. One cell's values scatter about the glass's.", "atoms_in_the_cell": {"Na": 3, "O": 62, "Si": 22, "Y": 5, "Zn": 9}, "structure": {"method": "A learned potential's quench, last relaxed in r²SCAN+rVV10 by our DFT code.", "cubic_cell_side_angstrom": 11.075, "positions_angstrom": {"Na": [[7.09, 10.39, 4.99], [5.45, 6.1, 3.08], [1.12, 5.77, 7.83]], "O": [[9.89, 2.88, 10.3], [8.16, 3.29, 3.32], [7.94, 8.18, 8.43], [1.27, 1.65, 6.53], [0.03, 2.56, 3.92], [3.08, 4.86, 7.25], [5.0, 0.64, 9.12], [0.04, 4.07, 6.79], [4.98, 3.79, 9.83], [4.66, 5.91, 5.37], [10.27, 9.06, 10.85], [3.54, 7.51, 7.25], [3.76, 9.15, 0.14], [0.33, 4.91, 10.33], [1.99, 5.29, 2.95], [1.97, 6.41, 5.52], [8.05, 1.02, 8.96], [3.2, 0.7, 4.82], [1.53, 9.58, 1.55], [10.22, 1.59, 7.65], [1.58, 6.78, 0.83], [2.7, 5.92, 9.68], [1.57, 8.99, 6.29], [10.13, 6.25, 1.74], [1.08, 2.83, 8.91], [8.22, 4.8, 0.37], [3.86, 8.97, 5.07], [7.09, 5.11, 5.03], [5.59, 3.78, 6.7], [2.79, 3.2, 4.93], [5.83, 2.3, 3.81], [8.75, 10.92, 6.67], [7.76, 5.8, 2.75], [5.82, 0.47, 6.49], [10.59, 9.61, 8.38], [6.32, 6.31, 7.28], [1.64, 9.56, 9.88], [3.73, 2.38, 1.59], [8.05, 2.48, 6.54], [3.67, 10.19, 7.49], [4.01, 5.45, 1.21], [0.48, 7.25, 9.47], [1.72, 1.1, 2.51], [6.79, 2.36, 1.18], [5.63, 7.75, 1.27], [9.07, 9.53, 2.58], [8.57, 5.6, 8.3], [1.29, 2.73, 0.45], [6.61, 9.27, 10.51], [6.35, 6.66, 9.89], [0.75, 8.2, 3.96], [9.65, 5.09, 4.65], [2.65, 0.48, 0.11], [10.71, 7.14, 6.31], [10.24, 0.8, 2.13], [7.75, 0.69, 2.99], [3.37, 7.62, 2.46], [4.39, 10.01, 2.48], [0.39, 10.99, 4.35], [8.44, 0.08, 0.45], [8.11, 7.41, 0.64], [3.69, 1.81, 7.19]], "Si": [[5.94, 5.22, 6.14], [7.33, 6.72, 8.47], [8.62, 5.99, 1.34], [8.57, 1.29, 7.43], [8.25, 4.78, 3.93], [7.1, 2.18, 2.78], [0.38, 3.26, 10.32], [0.87, 7.67, 5.47], [0.35, 2.66, 7.46], [0.2, 8.86, 9.62], [2.74, 6.18, 1.88], [3.28, 8.95, 6.53], [0.24, 1.13, 3.29], [1.34, 6.22, 10.4], [2.75, 1.87, 5.83], [2.29, 9.97, 0.21], [4.34, 8.67, 1.67], [4.64, 0.46, 7.56], [2.34, 1.7, 1.13], [8.86, 11.0, 2.01], [3.37, 6.13, 6.36], [6.68, 7.78, 0.02]], "Y": [[0.81, 4.41, 4.46], [10.73, 8.3, 1.94], [8.56, 9.96, 9.53], [2.48, 9.94, 3.69], [10.9, 10.71, 6.49]], "Zn": [[8.26, 1.87, 10.82], [6.32, 2.22, 5.79], [4.41, 5.51, 10.39], [5.15, 2.91, 0.35], [5.05, 10.25, 10.17], [4.23, 3.6, 8.12], [9.6, 5.54, 6.57], [3.91, 2.23, 3.53], [9.11, 4.66, 9.84]]}}, "density": {"method": "The volume that VASP's r²SCAN+rVV10 gave after the learned potential's quench.", "known_error": "It was 4% from the measured density (root mean square) in 45 oxide glasses and dense films.", "g_per_cm3": 3.31}, "thermal_conductivity": {"method": "Calculated by the harmonic theory of Allen and Feldman, in r²SCAN+rVV10 without spin, by our plane-wave PAW DFT code. That relaxed the cell's atoms again at its volume, to 0.003 eV/Å, and found its force constants by perturbation theory, at 500 eV and Γ. They were interpolated to 4×4×4 wavevectors, with the long-ranged forces of the Born charges. A mode's diffusivity sums its couplings to the others by the heat flux, and we gave that sum's delta function a Gaussian's standard deviation of 1.3 meV, which is four spacings of the lower half of the modes. The modes have Bose–Einstein statistics, and the structure is frozen at every temperature. Anharmonicity, the long free paths of sound waves, any electrons' heat and a film's interfaces are left out.", "known_error": "It usually reads low, and it failed its check on films. For about 55 bulk oxide glasses at room temperature, it gave a median 0.8 of the measured value, and 0.65 to 1.1 for eight in ten. About a quarter of those were measured as diffusivities, which we multiplied by our own heat capacities. For 19 oxide and nitride films the median was 0.8 too, but that range was 0.5 to 1.6, and it predicted the changes between one laboratory's films no better than assuming none. In–Zn and In–Ga–Zn oxides read 0.45 to 0.75, and no oxide of Hf or Zr could be checked. Other temperatures are nearly unchecked, and the cold values can be much lower still, as Si₃N₄'s was at 100 K.", "at_300_k_w_per_m_k": 0.667, "along_x_y_and_z_at_300_k_w_per_m_k": [0.642, 0.709, 0.651], "by_temperature_w_per_m_k": {"100 K": 0.383, "150 K": 0.497, "200 K": 0.572, "250 K": 0.626, "300 K": 0.667, "400 K": 0.725, "500 K": 0.761, "600 K": 0.785}}, "dielectric_response": {"method": "Perturbation theory in r²SCAN+rVV10 by our DFT code, on a shifted 2×2×2 mesh, with the ions' part from the harmonic modes at Γ. One soft mode can dominate that part in a cell.", "known_error": "These weren't themselves checked against measurements. In 356 oxide cells both constants were a median 2% above those of a method in VASP, whose static constant erred by about 25% against measured oxides. That one was 1.6 to 1.8 times too high for five of nine films with much La or Zr, and only 0.4 to 0.6 of the four highest measured constants, those of Nb₂O₅, SrTa₂O₆, LaLuO₃ and a bismuth borate.", "electronic_dielectric_constant": 2.69, "static_dielectric_constant": 7.72, "mean_born_charges_e": {"Na": 1.13, "O": -1.76, "Si": 3.14, "Y": 3.63, "Zn": 2.04}}, "run_times": ["r²SCAN+rVV10 relaxation, perturbation theory with a field and Allen–Feldman sums in our DFT code (101 atoms): 447 s on 16 vCPUs (AMD EPYC)."]}